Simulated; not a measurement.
{"formula": "Bi2O2Te", "space_group": "I4/mmm", "property": "vacancy", "of": {"defect": "Te vacancy", "charge": 0}, "method": {"name": "r²SCAN supercell, relaxed in a fixed cell", "program": "dft", "known_error": "In 25 pure metals the vacancy's energy was 0.3 eV from the measured one on average and up to 1.1 eV off, and five vacancies other than O's in compounds with a gap were 0.2 to 1.1 eV too low; no alloy or metallic compound was checked, and of magnetic compounds only two oxides, whose O vacancies were 0.3 and 0.9 eV too high."}, "notes": ["Only the neutral defect was calculated, though in a crystal with a gap a charged one may cost less.", "The values leave out spin–orbit coupling.", "The remaining notes are on the crystal's structure and ground state.", "Without spin–orbit coupling, the gap in r²SCAN of a compound of Pb, Bi or Po can be far wider than the real one, as it is in PbTe and Bi₂Te₃.", "With spin–orbit coupling a gap in r²SCAN is usually too narrow, so it needn't be nearer the real one than the gap without."], "values": {"formation_energy_with_its_atom_put_in_its_element_eV": null, "element_as": null, "change_of_net_moment_muB": null}, "structure": {"cell": {"a": 3.989, "c": 12.79}, "sites": [["Bi", "4e", 0, 0, 0.3458], ["O", "4d", 0, 0.5, 0.25], ["Te", "2a", 0, 0, 0]], "relaxed_in": "r²SCAN", "starting_structure": "a calculated one from the Materials Project"}, "ground_state": {"method": "r²SCAN", "program": "dft", "energy_above_hull_meV_per_atom": 0, "magnetic_order": "none"}, "notes_on_the_results": {"notes": ["Its energy isn't settled. The electrons or holes that it frees crowd the bands of so small a supercell, which can make its energy far too high. In a supercell of 60 atoms that repeats every 11.3 Å, the calculation gave 1.10 eV for the vacancy, against trigonal Te (space group P3_121). That is after 0.97 eV was taken off, by an estimate, for electrons or holes that crowd the bands. A lone vacancy's energy in this crystal may be very different, so nothing here counts as a value. A learned potential (PET-OMat) gave DFT its first guess."]}, "run_times": {"this_property": ["The learned potential PET-OMat, relaxations of a supercell with a vacancy (59 atoms, 1 defect position): 34 s on 16 vCPUs (Intel Xeon).", "r²SCAN relaxation in a fixed cell, 2 runs (2×2×2 k-mesh): 83 s (60 atoms, 4 steps) and 2.6 min (59 atoms, 6 steps) on 16 vCPUs.", "r²SCAN single point, 3 runs (59 atoms): from 55 s (45 k-points) to 88 s (2×2×2 k-mesh, spin-polarised) on 16 vCPUs (AMD EPYC), summing to 3.8 min.", "r²SCAN single point, 3 runs: from 5 s (5 atoms, 96 k-points) to 2.4 min (59 atoms, 2×2×2 k-mesh) on 4 vCPUs (AMD EPYC), summing to 2.7 min.", "Together these used 2.4 vCPU-hours.", "Its runs, timed or not, include those on the perfect crystal, but not any shared ones behind its element's energy."]}}